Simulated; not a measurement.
{"property": "XPS core-level shifts at a defect", "host": "wurtzite GaN", "formula": "GaN", "space_group": "P6_3mc", "defect": "B on a site of Ga next to P on a site of N", "symbol": "B_Ga–P_N(0)", "charge": 0, "series": ["Core-level shifts of B in wurtzite GaN", "Core-level shifts of P in wurtzite GaN", "Core-level shifts of the host's atoms around a guest on a site of Ga next to P on a site of N in wurtzite GaN"], "method": "Every value is calculated by DFT, and not measured, in the plane-wave PAW program VASP 6.6.1. The cell has 156 sites, on a lattice from r²SCAN in our DFT code, with one mean-value k-point, a cutoff of 410 eV, a finer grid for the density than usual and the PAW files B_GW, Ga_d_GW, N and P_GW. The start is the lowest state of this charge in an earlier search of many sites, shapes and spins, in r²SCAN and HSE06. Its relaxation is in the meta-GGA r²SCAN, as a closed shell. That state's bonds, charges and core levels are used to choose at most three atoms, within 5.5 Å of the defect. On that structure, r²SCAN, the screened hybrid HSE06 and the GGA PBEsol give each one's binding energy as the difference of two total energies (ΔSCF), without and with a whole core hole. Its electron leaves the cell, the valence electrons relax, and the atoms and the other core electrons are held. The hole has no spin, and there is no spin–orbit coupling. Such an energy holds a constant of the PAW file, so only its shift is given, from a reference in the same supercell. Our own code aligns each cell with the perfect one by its far atoms' core levels, and takes out the potential of a charged defect's images, as Kumagai and Oba's point charges (Phys. Rev. B 89, 195205) in the crystal's calculated static permittivity. Bader charges are from critic2, with the smooth valence density summed in the whole density's basins, so they can differ from all-electron ones. The warm-ups start from neutral atoms' density, which in a charged cell draws a harmless warning from VASP's mixer (BRMIX).", "definitions": "A positive shift is to a higher binding energy. It's that between two peaks of one sample, with one Fermi level, in the limit of few defects. A defect that moves the Fermi level also moves all the peaks together, which isn't counted. A charged defect's own potential is counted, with no screening by free carriers or by a nearby defect of the other sign. The initial-state part is from the Kohn–Sham core level in the ground state, and the screening part is the rest, which is negative where the electrons screen the hole better than at the reference. The final state is the one that an SCF with a closed shell reached, and there are no satellites, widths or intensities. Few atoms lie beside a dilute defect, so a shift doesn't show that its peak could be seen. A small v is a vacancy.", "lab_check": "This method missed its lab check, whose mark was a mean miss of 25%. On 36 shifts of a host's atom with one or two known bonds changed, r²SCAN's mean miss was 0.63 eV, or 56% of the measured shifts' mean size (59% in HSE06 and 52% in PBEsol). Of the 34 that were measured at 0.3 eV or more, it gave 33 the right sign and 1 almost no shift, but it gave the smaller shift of Si–H in silicon the wrong sign. All are lines of O, C, Si, Ge or As, so no metal's line was checked, and none was measured at a lone defect in a bulk crystal. They are of the same bond at a surface, at an interface or in a film, where its strain, screening and charge differ. Our shift was too large in 13 of the 14 where our defect was charged (mostly O–H), and too small in 15 of the 22 where it was neutral. On 6 shifts between two forms of a guest, mostly in heavily doped or implanted samples, r²SCAN's mean miss was 2.55 eV (89%), with every sign right. Most of that miss is from two shifts in SiO₂ between forms of opposite charge, which it made about 2.5 times too large.", "known_error": "In our tests in r²SCAN, a cell about twice as large moved 35 shifts at 16 charged defects by a mean 0.02 eV (1.5% of their mean size) and at most 0.08, and 12 shifts at 6 neutral ones by a mean 0.04 eV (6%) and at most 0.15, at a deep defect in silicon. A cutoff of 600 eV with harder PAW files for the light elements moved 20 shifts by a mean 0.01 eV (0.7%). Like atoms' core levels in the perfect cells differ by up to 0.04 eV, and mostly by under 0.01, so a shift of under 0.1 eV means little. Searching 61 defects again, with three times the random moves, found a lower state at 7 of their 183 stable charges (4%).", "notes": ["In our test on one pair of gas molecules, the frozen core of this PAW file for B made the B 1s shift 7% larger than all-electron ΔSCF's in PySCF.", "In our tests on a few gas molecules, the frozen core of this PAW file for P made P 2p shifts about 8% larger than all-electron ΔSCF's in PySCF."], "lines": [{"line": "B 1s", "atom": "B1", "which": "the defect's own B", "neighbours_in_r²SCAN": "3 N at 1.64 to 1.65 Å and 1 P at 1.96 Å", "Bader_charge_in_r²SCAN_e": 1.97, "against": "the line of B_Ga(0) in the same crystal", "shift_eV": {"r²SCAN": -0.73, "HSE06": -0.75, "PBEsol": -0.7}, "agreement_between_methods": "The three methods agree on the sign. They span 0.05 eV, or 7% of their mean size.", "parts_in_r²SCAN_eV": {"initial_state": -0.51, "screening": -0.22}, "alignment_and_images_included_in_r²SCAN_eV": 0.07, "reference_sites_in_r²SCAN": [{"neighbours": "4 N at 1.66 to 1.68 Å", "Bader_charge_e": 2.17}]}, {"line": "P 2p", "atom": "P2", "which": "the defect's own P", "neighbours_in_r²SCAN": "1 B at 1.96 Å and 3 Ga at 2.23 Å", "Bader_charge_in_r²SCAN_e": -1.06, "against": "the line of P_Ga(+2) in the same crystal", "shift_eV": {"r²SCAN": -6.04, "HSE06": -6.19, "PBEsol": -5.61}, "agreement_between_methods": "The three methods agree on the sign. They span 0.58 eV, or 10% of their mean size.", "parts_in_r²SCAN_eV": {"initial_state": -5.59, "screening": -0.45}, "alignment_and_images_included_in_r²SCAN_eV": -0.65, "reference_sites_in_r²SCAN": [{"neighbours": "4 N at 1.69 to 1.70 Å", "Bader_charge_e": 3.33}]}, {"line": "Ga 2p", "atom": "Ga7", "which": "the Ga whose bonds the defect changes most, or one of several such, which is on or near a site of its own, 2.2 Å from the nearest part of the defect", "neighbours_in_r²SCAN": "3 N at 1.93 to 1.94 Å and 1 P at 2.23 Å", "Bader_charge_in_r²SCAN_e": 1.43, "against": "the line of Ga in the perfect crystal", "shift_eV": {"r²SCAN": -0.18, "HSE06": -0.19, "PBEsol": -0.16}, "agreement_between_methods": "The three methods agree on the sign. They span 0.03 eV, or 17% of their mean size.", "parts_in_r²SCAN_eV": {"initial_state": 0.04, "screening": -0.22}, "alignment_and_images_included_in_r²SCAN_eV": 0.01, "reference_sites_in_r²SCAN": [{"neighbours": "4 N at 1.95 Å", "Bader_charge_e": 1.61}]}], "structure_in_r²SCAN": {"shape": "One B lies on a 4-fold site of Ga, with 3 N at 1.64 to 1.65 Å and 1 P at 1.96 Å. One P lies on a 4-fold site of N, with 1 B at 1.96 Å, 3 Ga at 2.23 Å and 3 N at 2.84 to 2.86 Å. Those two atoms are 1.96 Å apart.", "largest_force_eV_per_Å": 0.02, "triplet_above_the_closed_shell_at_this_structure_and_k_point_eV": 3.04, "nearest_and_most_shifted_atoms": {"columns": "atom, x, y and z (Å from the defect's middle), Bader charge (e), and initial-state shift (eV; B 1s, Ga 2p, N 1s and P 2p) from its own site in the perfect crystal, or for one of the defect's own atoms from its reference", "rows": ["B1 -0.797 0.459 0.334 +1.97 -0.51", "P2 0.797 -0.459 -0.334 -1.06 -5.59", "N3 -2.046 -0.403 -0.276 -1.73 +0.28", "N4 -0.671 1.974 -0.277 -1.73 +0.28", "N5 -0.665 0.386 1.978 -1.72 +0.23", "Ga6 2.733 0.433 0.314 +1.43 +0.04", "Ga7 0.994 -2.583 0.315 +1.43 +0.04", "Ga8 0.996 -0.573 -2.553 +1.44 +0.03", "Ga9 -2.203 3.074 0.260 +1.60 +0.00", "Ga10 -3.765 0.373 0.265 +1.61 +0.00", "Ga11 -2.185 -0.556 2.800 +1.61 +0.04", "Ga12 -0.609 2.175 2.796 +1.61 +0.04", "Ga13 0.965 -0.558 2.735 +1.61 +0.22", "Ga14 -2.123 -2.346 0.265 +1.61 +0.17", "Ga15 -0.602 2.117 -2.287 +1.60 +0.14", "Ga16 -2.136 -0.537 -2.288 +1.60 +0.14", "Ga17 0.972 3.015 0.258 +1.61 +0.16", "N18 -0.619 0.355 -3.079 -1.61 -0.15"]}, "references": {"B_Ga(0)": "One B lies on a 4-fold site of Ga, with 4 N at 1.66 to 1.68 Å.", "P_Ga(+2)": "One P lies on a 4-fold site of Ga, with 4 N at 1.69 to 1.70 Å."}, "primitive_cell_Å": ["3.1839 0.0000 0.0000", "-1.5920 2.7574 0.0000", "0.0000 0.0000 5.1846"], "supercell_matrix": [[3, -1, 1], [-2, -3, 2], [1, -2, -2]], "nearest_image_Å": 12.6}, "run_times": ["r²SCAN relaxation in VASP, with core levels and a triplet's single point, 3 runs (156 atoms): 773 to 1,404 s each on 16 vCPUs (AMD EPYC).", "r²SCAN relaxation of the perfect cell in VASP, with core levels (156 atoms): 701 s on 16 vCPUs (AMD EPYC).", "r²SCAN single point in VASP, and its Bader charges in critic2, 4 runs (156 atoms): 518 to 626 s each on 16 vCPUs (AMD EPYC).", "r²SCAN single points without a core hole and with each, in VASP, from a semilocal warm-up, 5 runs (156 atoms): 570 to 1,986 s each on 16 vCPUs (AMD EPYC, Intel Xeon).", "HSE06 single point without a core hole, in VASP, from a semilocal warm-up, 4 runs (156 atoms): 2,186 to 3,627 s each on 16 vCPUs (AMD EPYC, Intel Xeon).", "HSE06 single point with a core hole, in VASP, from a semilocal warm-up, 7 runs (156 atoms): 1,786 to 3,425 s each on 16 vCPUs (AMD EPYC, Intel Xeon).", "PBEsol single points without a core hole and with each, in VASP, from a semilocal warm-up, 5 runs (156 atoms): 486 to 1,075 s each on 16 vCPUs (AMD EPYC).", "PBEsol single point without a core hole, in VASP, from a semilocal warm-up (156 atoms): 181 s on 16 vCPUs (Intel Xeon)."]}